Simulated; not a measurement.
{"formula": "Ca2CuO2I2", "space_group": "I4/mmm", "property": "effective masses", "method": {"name": "r²SCAN+rVV10 without spin–orbit coupling or phonons, as the bare bands' conductivity masses, averaged over each edge's carriers at 300 K", "program": "The DFT code and BoltzTraP2 26.3.1", "known_error": "We have no test on magnets, whose masses depend strongly on the functional."}, "notes": ["A carrier's mass is the harmonic mean over directions.", "The distance to the next band is the least at one k-point, among the states within 0.1 eV of the edge.", "The moments are held in their order, which a real crystal may have lost at 300 K. Another order, even of nearly the same energy, can halve or double a heavy mass.", "Values are capped at 50 mₑ. A heavier mass is only rough, and the interpolation's noise can make it far too light.", "The remaining notes are on the crystal's structure and ground state.", "Without a U, the gap in r²SCAN+rVV10 of a compound with moments on an open d shell can be several times too narrow.", "r²SCAN+rVV10 can choose the wrong magnetic order, or give one to a crystal that really has none."], "caution": "Some of these results are doubtful; see the notes after them.", "structure": {"cell": {"a": 3.909, "c": 19.309}, "sites": [["Ca", "4e", 0, 0, 0.4212], ["Cu", "2a", 0, 0, 0], ["O", "4c", 0, 0.5, 0], ["I", "4e", 0, 0, 0.1662]], "relaxed_in": "r²SCAN+rVV10", "starting_structure": "a calculated one from the Alexandria database"}, "values": {"electron_mass_mₑ": 1.3, "electron_masses_by_direction_mₑ": {"in the ab plane": 0.84, "along c": "over 50"}, "electron_density_of_states_mass_mₑ": 2.3, "effective_density_of_conduction_states_at_300_K_per_cm3": 8.9e+19, "distance_to_the_next_conduction_band_of_its_spin_eV": 3.21, "hole_mass_mₑ": 0.7, "hole_masses_by_direction_mₑ": {"in the ab plane": 0.47, "along c": 38}, "hole_density_of_states_mass_mₑ": 2.6, "effective_density_of_valence_states_at_300_K_per_cm3": 1e+20, "distance_to_the_next_valence_band_of_its_spin_eV": 0.24}, "ground_state": {"method": "r²SCAN+rVV10", "program": "dft", "energy_above_hull_meV_per_atom": 0, "magnetic_order": "antiferromagnetic"}, "notes_on_the_results": {"notes": ["Electrons: 0.84 mₑ in the ab plane and 100 along c, with a harmonic mean of 1.26. Their density-of-states mass, with all bands and valleys, is 2.33 mₑ. At the edge's own wavevector, the next band of its spin lies 3.41 eV higher. Among the states within 0.1 eV of the edge, that vertical distance falls to about 3.21 eV.", "The gap of these bands, 0.70 eV, is well under HSE06's, 2.50, but HSE06 can overstate the gaps of such compounds, so either may be the nearer.", "The magnetic cell is twice as large as the crystal's primitive cell. That folds the bands, so the next band can be the same one, brought from another wavevector."]}, "run_times": {"this_property": ["r²SCAN+rVV10 single point with band energies, 7 runs (14 atoms, 128 k-points, spin-polarised): from 44 s (bands at 2 k-points) to 3.0 min (bands at 252 k-points) on 16 vCPUs (Intel Xeon), summing to 13 min.", "BoltzTraP2, band interpolation and Boltzmann transport (14 atoms, 12 bands, 573 irreducible k-points): 23 s on 4 vCPUs (AMD EPYC).", "Together these used 3.6 vCPU-hours."]}}